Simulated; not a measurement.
{"what": "Modifying a surface, as before an etch: N replaced by 3 Br, on bare β-Si₃N₄(10-10)", "coverage": "4 exchanges in the cell, which is 3.0 per nm², or 2/3 for each (1×1) cell of the unreconstructed face", "series": "The coverage changes, through 1, 2, 3, 4 and 6 in the cell.", "method": "Plane-wave PAW DFT in our DFT code, with a smooth cutoff centred on 570 eV, a Γ-centred 2×2 mesh, a dipole correction, and Gaussian smearing of 0.02 eV, extrapolated to zero. Slabs and gases were relaxed in r²SCAN+rVV10. RPBE, rev-vdW-DF2 and HSE06 are single points on the r²SCAN+rVV10 structures and lattice, and of those only rev-vdW-DF2 has dispersion. The cell keeps the untreated lattice, so a modified layer can be strained. Energies have no zero-point, thermal or spin–orbit terms, and none is a barrier. Each slab's energy had a search for lower electronic states, spin-polarised ones included (a lighter one in HSE06). Each gas is the lowest of a few shapes, in each functional's own lowest spin, which needn't be the measured ground state.", "starting_surface": "H₁₂N₄₈Si₃₆, over 132.4 Å². The slab was cut from the bulk crystal, with six planes of Si. Its lowest layers are held at the bulk's places, and their cut bonds are capped with H. Its top was annealed with the learned potential PET-MAD-S 1.6, and r²SCAN+rVV10 then chose among several forms. This is the cleaved face, on which half of the threefold Si atoms have sunk towards a fourth N. It has states in the gap.", "search": "Basin hopping with short anneals, on the learned potentials PET-MAD-XS and PET-MAD-S (1.6), which have no spin, tried 12,129 structures, with the added atoms on the surface, in its bonds and beneath it. From the lowest, 200 more were tried on another learned potential. The lowest structures at a neighbouring coverage (after a further search) and with other added elements were also tried here, first on a learned potential. The structure shown was missed by this coverage's own search, and made from the lowest with another element in the added one's place. The surface's own atoms could move, but none was added or lost beyond the exchange, which fixes only the net composition. A structure didn't count if a molecule had come off, if two like added atoms had bonded, if one lay among the held atoms, or if it stood over 6 Å above the starting top. DFT calculated 24 of them and relaxed 10, with PET-MAD-S choosing the optimiser's steps. The lowest in this cell needn't be the real surface's form, nor one that it can reach.", "known_errors": "This surface's values haven't been checked against measurements. On elemental metals, r²SCAN+rVV10 overbound 14 measured adatoms by a mean 12% of their bonds (0.41 eV), and RPBE erred by 5%. Against nine measured enthalpies of reactions among main-group gases, the bare electronic energies were off by a mean 2% (0.16 eV) in r²SCAN+rVV10, 8% in RPBE, 5% in rev-vdW-DF2 and 2% in HSE06. Against four of tungsten's fluorides, which also lack spin–orbit coupling, r²SCAN+rVV10 overbound by a mean 7% (0.9 eV). Removal energies haven't been checked against measurements, and aren't etch rates. They can jump by several eV between coverages, with how well the hole heals. Of about 1,600 whose remaining atoms another calculation also reached, a fifth were over 10% lower with the rest in its lowest known form. RPBE's removal energies can be far below the others'. In one test each on Si, TiN and HfO₂, relaxing the slabs in RPBE at its own volume raised them by 1, 5 and 19% (up to 0.65 eV), which closed under a fifth of that difference. A second search, twice as hard and from another seed, ended over 0.05 eV a cell above or below the first in 3 of 78 plain overlayers, and in 33 of 76 rebuilt layers. Those 33 differed by a median 3% of the mean reaction energy (0.04 eV), and four by over 10%. On the same structures and one k-point, VASP differed from our DFT code by a mean 0.7% in both 173 reaction energies (0.01 eV) and 100 removal energies (0.03 eV). Lower structures can still have been missed. A rebuilt layer's shift of levels depends on the structure that its search ended in, which all the methods share. In 76 such layers a second search moved it by a mean 22% (0.24 eV) in r²SCAN+rVV10, and by up to 2 eV, with a change of sign. It moved 78 plain overlayers' shifts by a mean 4%, and seven of those by 0.05 to 0.5 eV.", "lowest_structure_in_r²SCAN+rVV10": "Back bonds broken in the cell, besides those of the atoms that were exchanged: 17. Added atoms that lie beneath a neighbour: 3. Atoms other than H, N, O, S and halogens that lie over 1.2 Å from the starting places that they best match: 12 Si (up to 5.0 Å; 9 lifted by over 1.5 Å, and at most 3.7). With so many moved, another matching of the atoms could give far fewer broken and new bonds. New bonds among the surface's own atoms: 20 Si–N.", "reaction_energies_eV (negative is downhill)": [{"reaction": "N(surface) + 3 HBr(g) → 3 Br(surface) + NH₃(g)", "mean_from_the_starting_surface": {"r²SCAN+rVV10": -3.78, "RPBE": -3.51, "rev-vdW-DF2": -3.61, "HSE06": -3.68}, "methods_on_its_sign": "they agree", "mean_from_3_to_4_in_the_cell": {"r²SCAN+rVV10": -0.53, "RPBE": -3.19, "rev-vdW-DF2": -0.81, "HSE06": -1.56}}, {"reaction": "N(surface) + 3/2 Br₂(g) → 3 Br(surface) + 1/2 N₂(g)", "mean_from_the_starting_surface": {"r²SCAN+rVV10": -4.35, "RPBE": -4.13, "rev-vdW-DF2": -4.09, "HSE06": -4.2}, "methods_on_its_sign": "they agree"}], "taking_off_an_atom": {"about": "The energy to take one atom of the surface into the gas, alone or with ligands from within 5 Å. PET-MAD-S ranked up to 12 unlike atoms that have enough within that reach, mostly with only their own and the nearest others, and DFT relaxed what the easiest of those left behind. That had no further search, so each value is an upper bound on its reaction's energy in this cell. A lone atom was taken from a modified site. Bonds and moves are net changes, since a like atom can drop into the hole. Only these products were tried.", "from_this_surface": [{"leaves_as": "SiBr₄(g)", "its_unpaired_electrons_in_r²SCAN+rVV10": 0, "energy_eV": {"r²SCAN+rVV10": 5.92, "RPBE": 2.92, "rev-vdW-DF2": 5.52, "HSE06": 4.6}, "methods_on_the_sign": "they agree", "bonds_cut": {"Si–N": 3, "Si–Br": 5}, "net_bonds_gained_by_the_rest": {"Si–Br": 1}, "its_ligands": "It had 1 of its 4 ligands, but by the net change it left 1 of those behind, and took 4 from other atoms.", "atoms_tried": 11, "largest_move_of_the_rest_Å": 1.35, "with_the_rest_in_its_lowest_known_form": {"about": "Another calculation reached a lower structure of the remaining atoms, by taking SiBr₄ off the surface with N replaced by 3 Br (4 in the cell), in another structure of that surface. Getting there from this one may take several hops, which weren't calculated.", "energy_eV": {"r²SCAN+rVV10": 5.19, "RPBE": 5.46, "rev-vdW-DF2": 4.99, "HSE06": 5.59}}}]}, "the_modified_layer": {"about": "All in r²SCAN+rVV10, as means over each group. For the surface's own atoms, two numbers are the values before and after the modification. Bonds are judged by distance. A back bond joins two of the starting surface's atoms, other than H and terminal groups, and counts as broken once it's 25% longer or another atom has gone into it. ICOHP (more negative for a stronger covalent bond, and not a bond energy) and the bond order ICOBI come from our DFT code's own, still provisional projection, and compare only between bonds of the same elements. Bader's charges are left out where their basins are in doubt. Löwdin's depend on the projection, and show only trends.", "added_atoms": [{"atoms": "9 Br, bonded to 1 Si", "height_over_those_Å": 1.65, "Bader_charge_e": -0.71, "Löwdin_charge_e": -0.15, "Br–Si": {"length_Å": 2.198, "range_Å": [2.16, 2.23], "ICOHP_eV": -7.08, "ICOBI": 0.94}}, {"atoms": "3 Br, bonded to 1 Si, with at least one of those over 0.6 Å above it", "height_over_those_Å": -1.64, "Bader_charge_e": -0.72, "Löwdin_charge_e": -0.17, "Br–Si": {"length_Å": 2.201, "ICOHP_eV": -6.91, "ICOBI": 0.9}}], "lowest_and_highest_added_atom_over_the_starting_top_Å": [-0.79, 5.27], "mean_distance_to_the_nearest_like_added_atom_Å": {"Br": 3.64}, "the_surface's_atoms": [{"atoms": "2 Si, bonded to 1 Br of the added atoms", "rise_Å": 1.33, "Bader_charge_e": [3.12, 3.08], "change_of_Löwdin_charge_e": -0.21, "back_bonds_an_atom": {"before": 3.0, "kept": 2.0, "broken": 0.5, "lost_in_the_exchange": 0.5, "new": {"N": 1.0}}, "kept_back_bonds": {"to": "N", "length_Å": [1.645, 1.766], "ICOHP_eV": [-9.72, -7.73], "ICOBI": [1.023, 0.808]}}, {"atoms": "4 lifted Si, bonded to 1 Br of the added atoms", "rise_Å": 3.08, "Bader_charge_e": [3.16, 3.08], "change_of_Löwdin_charge_e": -0.16, "back_bonds_an_atom": {"before": 3.8, "kept": 2.0, "broken": 1.0, "lost_in_the_exchange": 0.8, "new": {"N": 1.0}}, "kept_back_bonds": {"to": "N", "length_Å": [1.672, 1.753], "ICOHP_eV": [-9.23, -7.46], "ICOBI": [0.947, 0.77]}}, {"atoms": "1 Si, bonded to 2 Br of the added atoms", "rise_Å": 1.5, "Bader_charge_e": [3.11, 2.97], "change_of_Löwdin_charge_e": -0.32, "back_bonds_an_atom": {"before": 4.0, "kept": 1.0, "broken": 1.0, "lost_in_the_exchange": 2.0, "new": {"N": 1.0}}, "kept_back_bonds": {"to": "N", "length_Å": [1.694, 1.767], "ICOHP_eV": [-8.43, -7.53], "ICOBI": [0.833, 0.808]}}, {"atoms": "2 lifted Si, bonded to 2 Br of the added atoms", "rise_Å": 3.4, "Bader_charge_e": [3.16, 3.02], "change_of_Löwdin_charge_e": -0.29, "back_bonds_an_atom": {"before": 4.0, "kept": 1.5, "broken": 1.5, "lost_in_the_exchange": 1.0, "new": {"N": 0.5}}, "kept_back_bonds": {"to": "N", "length_Å": [1.697, 1.723], "ICOHP_eV": [-8.76, -7.92], "ICOBI": [0.88, 0.811]}}], "broken_back_bonds_in_the_cell": 17}, "levels_eV": {"about": "The edges are the highest filled and lowest empty levels on the mesh, from the vacuum over the top face. The whole slab's are often states of its untreated back, so the upper half's take only levels with a third or more of their weight above about the starting slab's middle, and can jump by 1 eV or more as a level crosses that share. They are a thin slab's, which may be surface states, and aren't the bulk's ionisation energy or electron affinity.", "edges": {"r²SCAN+rVV10": {"before": {"whole_slab": [-5.14, -3.24], "upper_half": [-5.14, -3.24]}, "after": {"whole_slab": [-6.4, -2.42], "upper_half": [-6.7, -2.42]}}, "HSE06": {"before": {"whole_slab": [-5.7, -2.94], "upper_half": [-5.7, -2.94]}, "after": {"whole_slab": [-7.06, -2.15], "upper_half": [-7.32, -2.15]}}}, "rise_of_the_vacuum_level_over_the_held_atoms'_potential": {"r²SCAN+rVV10": -0.22, "RPBE": -0.19, "rev-vdW-DF2": -0.27, "HSE06": -0.22}}, "other_structures": {"others_that_r²SCAN+rVV10_relaxed_to_within_0.01_to_0.2_eV_a_cell": 0, "some_with_other_sites_or_bonds (which needn't be the next lowest)": [{"r²SCAN+rVV10_energy_above_this_one_eV_a_cell": 1.43, "added_atoms": "10 Br bonded to 1 Si; 2 Br bonded to 2 Si. Broken bonds of the surface's own: 7. New ones: 6."}]}, "structure": {"about": "Relaxed in r²SCAN+rVV10, in Cartesian Å, and without its 36 deepest atoms.", "cell": [[11.558, 0.0, 0.0], [-1.572, 11.451, 0.0], [0.0, 0.0, 26.0]], "added": ["Br 0.12 5.76 13.65", "Br 1.31 2.02 13.61", "Br 7.81 5.66 13.47", "Br 4.98 3.25 13.44", "Br 8.53 1.55 12.67", "Br 5.48 9.64 11.47", "Br 8.83 8.75 11.10", "Br 2.09 10.55 10.55", "Br 0.38 0.71 10.41", "Br 3.76 7.61 9.12", "Br 8.65 1.45 9.11", "Br 6.55 4.40 7.59"], "others": ["Si -0.17 5.26 11.56", "Si 1.44 2.35 11.45", "Si 4.68 2.75 11.36", "Si 8.09 5.25 11.34", "N 0.67 3.82 11.00", "N 9.74 5.43 10.95", "N 3.06 2.36 10.91", "Si 7.44 2.10 10.83", "N 7.30 3.81 10.80", "N 5.81 1.51 10.75", "N 7.04 6.19 10.26", "N 0.44 6.16 10.20", "N 4.70 3.99 10.07", "Si 6.24 4.69 9.74", "Si 5.10 0.44 9.54", "Si 7.77 7.59 9.52", "Si 10.37 6.07 9.44", "Si 0.87 4.57 9.44", "Si 5.21 9.30 9.32", "Si 3.46 2.96 9.31", "N 6.72 8.70 8.61", "N 4.58 10.79 8.61", "N 9.15 6.99 8.57", "N 2.06 3.62 8.52", "N 4.19 1.55 8.50", "N -0.51 4.83 8.42", "Si 6.75 8.80 6.86", "Si 4.54 10.75 6.86", "Si 8.97 6.90 6.84", "Si 1.79 3.16 6.84", "Si 3.95 1.22 6.83", "Si -0.48 4.92 6.76", "N 2.31 1.55 6.37", "N 5.11 9.16 6.35", "N 2.91 11.07 6.35", "N 7.34 7.24 6.34", "N 0.15 3.37 6.31", "N 9.47 5.32 6.30", "N 7.74 10.00 5.98", "N 7.13 0.46 5.97", "N 0.55 6.16 5.96", "N 9.95 8.10 5.96", "N 2.78 4.30 5.93", "N 4.94 2.36 5.91", "Si 6.14 1.52 5.00", "Si 6.75 11.06 5.00", "Si 3.95 3.42 5.00", "Si 8.94 9.15 5.00", "Si -0.43 7.24 5.00", "Si 1.76 5.33 5.00", "Si 2.61 10.73 4.63", "Si 4.80 8.82 4.63", "Si 2.00 1.19 4.63", "Si 6.99 6.91 4.63", "Si 9.18 5.00 4.63", "Si -0.19 3.10 4.63"]}, "run_times": ["r²SCAN+rVV10 relaxation of the starting surface in our DFT code, with other functionals' single points (96 atoms): 328 s on 16 vCPUs (AMD EPYC).", "r²SCAN+rVV10 relaxations of a gas in our DFT code, with other functionals' single points, 5 runs (2 to 5 atoms): 56 to 321 s each on 8 vCPUs (AMD EPYC, Intel Xeon).", "relaxations with the treatment undone, on the learned potential PET-MAD-S (1.6): 105 s on 16 vCPUs (AMD EPYC 9755).", "HSE06 single points in our DFT code, from r²SCAN+rVV10's states (96 atoms): 635 s on 32 vCPUs (Intel Xeon).", "basin hopping on the learned potentials PET-MAD-XS and PET-MAD-S (1.6), 4 runs (104 atoms): 1,862 to 4,251 s each on 16 vCPUs (AMD EPYC, Intel Xeon).", "random changes to structures, with no calculation: 7 s on 4 vCPUs (Intel Xeon).", "relaxations with a learned potential, and not DFT, 2 runs (104 atoms): 5 to 14 s each on one shared H100.", "r²SCAN+rVV10 relaxations of a coverage's candidates in our DFT code, with other functionals' single points, 2 runs (104 atoms): 775 to 1,014 s each on 16 vCPUs (AMD EPYC, Intel Xeon Platinum 8488C).", "r²SCAN+rVV10 relaxations of the surfaces that products leave behind, in our DFT code, with other functionals' single points (99 atoms): 651 s on 16 vCPUs (Intel Xeon 6975P-C).", "HSE06 single points in our DFT code, from r²SCAN+rVV10's states (104 atoms): 54 s on one H100."]}